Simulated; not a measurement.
{"formula": "Sr3BiO6", "space_group": "P2_1/c", "property": "surface energy and work function", "of": {"face": "(1 1 -3)", "termination": "O, with 2 O at 0.38 Å beneath it as cut"}, "method": {"name": "r²SCAN on a slab", "program": "dft", "known_error": "In our r²SCAN tests on four faces of Fe and Ni, work functions were 0.25 to 1.0 eV too low, and Fe's mean surface energy matched measurement; other magnets' are untested."}, "notes": ["The slab was started in the crystal's magnetic order, and no other was tried at the face.", "The surface stress is rough: in our test on one face of a metal, it went from 0.8 to 1.9 N/m with the mesh and the thickness.", "The cut parts a slightly buckled plane of atoms, and a face that ends in the whole plane can have very different values.", "The cut breaks 13.2 Sr–O (2.43 to 3.02 Å) and 3.8 Bi–O (2.11 Å) bonds per nm², besides 1.9 Sr–O (3.28 Å) contacts, for the two new faces together.", "The slab is bare and stoichiometric. A learned potential (PET-OMat) chose its cut and starting positions, from which r²SCAN relaxed it, with its middle held. A reconstruction may have been missed, and no other thickness was tried.", "The values leave out spin–orbit coupling.", "The remaining notes are on the crystal's structure and ground state.", "r²SCAN can give a metal moments that are too large, or that the real one lacks, and can choose the wrong order."], "caution": "Some of these results are doubtful; see the notes after them.", "values": {"surface_energy_J_per_m2": 0.43, "work_function_eV": 5.39, "tensile_surface_stress_averaged_over_directions_N_per_m": 0.8, "outer_atoms_move_out_from_slab_middle_A": {"O": -1.08}}, "structure": {"cell": {"a": 6.005, "b": 6.266, "c": 10.407, "beta": 124.75}, "sites": [["Sr", "2a", 0, 0, 0], ["Sr", "4e", 0.2226, 0.0543, 0.7432], ["Bi", "2d", 0.5, 0, 0.5], ["O", "4e", 0.1687, 0.1842, 0.4471], ["O", "4e", 0.2456, 0.7274, 0.4246], ["O", "4e", 0.3955, 0.0614, 0.2728]], "relaxed_in": "r²SCAN", "starting_structure": "a calculated one from the Alexandria database", "slab": {"atoms": 80, "thickness_A": 12.1, "surface_cell": {"a": 8.68, "b": 12.22, "gamma": 88.5}}}, "ground_state": {"method": "r²SCAN", "program": "dft", "energy_above_hull_meV_per_atom": 81, "magnetic_order": "ferromagnetic", "kind_of_order_is_decided_in_this_method": false}, "notes_on_the_results": {"notes": ["Relaxing forms new O–O bonds of 1.48 Å.", "It moves O atoms by up to 2.4 Å, so the values are of a face that has rearranged, and may no longer end as it was cut.", "The remaining notes are on the crystal's structure and ground state.", "The magnetic order is undecided, since the lowest states are too close to rank with confidence.", "The crystal's carriers and moments are those of holes in its anions' p bands. A functional without exact exchange spreads such holes too far, and so can a hybrid on the same symmetric structure. A real crystal would probably trap them, on single anions or in bonds between two, and not be a magnetic metal."]}, "run_times": {"this_property": ["The learned potential PET-OMat, first guess at the structure, which DFT may not use (20 atoms): 15 s on 4 vCPUs (AMD EPYC).", "The learned potential PET-OMat, screening and relaxations of candidate slabs, 3 runs (at most 96 atoms): from 2.6 min (1 face) to 7.7 min (14 faces) on 16 vCPUs (AMD EPYC), summing to 13 min.", "r²SCAN relaxation in a fixed cell, 3 runs (spin-polarised, cell with vacuum): from 3.0 min (40 atoms, 30 k-points, 6 steps) to 26 min (80 atoms, 18 k-points, 14 steps) on 16 vCPUs (Intel Xeon), summing to 37 min.", "r²SCAN single point, 6 runs (spin-polarised): from 44 s (20 atoms, 693 k-points) to 13 min (80 atoms, 35 k-points, cell with vacuum) on 16 vCPUs, summing to 33 min.", "r²SCAN single point with band energies (40 atoms, 63 k-points, bands at 16 k-points, spin-polarised, cell with vacuum): 2.4 min on 16 vCPUs (AMD EPYC).", "Together these used 23 vCPU-hours.", "These runs were for 3 cuts of its faces together."]}}